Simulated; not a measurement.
{"material": "amorphous Zr₀.₆Ge₀.₄O₂ on Si", "family": "amorphous insulators on silicon, germanium and other cubic channels", "design": {"channel": "Si", "host": "Zr", "guest": "Ge", "share": 0.4, "nitrogen": 0}, "what": "one cell of amorphous Zr₀.₆Ge₀.₄O₂", "formula": "Zr21Ge14O70", "method": "Quenched from the melt with the learned potential PET-MAD, which also gave the vibrations, and relaxed with its cell in r²SCAN (our DFT code). The gap with vibrations is from one snapshot, so its difference from the gap at rest is noisy. A gap is at Γ. It passes over one filled level for every 20 anions, and up to as many empty ones that are spread over fewer than ten atoms. The optical permittivity is from r²SCAN in VASP.", "check_against_measurements": {"summary": "This method failed its check, against internal photoemission from one group on 12 channels and photoemission from seven groups on silicon. Between channels, a change in the insulator's conduction edge over the channel's valence edge was 0.68 eV off (root mean square), where 0.5 was allowed and predicting no change gives 0.70. A change of insulator was 0.69 eV off for electrons, against 0.64, and 0.87 for holes, against 0.92. Without silica, both were about twice as far off as predicting no change. Against internal photoemission, the conduction edges of insulators other than silica lay 0.5 eV too low on silicon, on average, and 0.5 eV too high on germanium. Barriers for holes were 0.7 eV too high on average, and Al₂O₃'s and HfO₂'s on silicon 0.9 to 2.3 eV too high. Nine of the alloy channels weren't compared, SiGe among them. The channel's gap, which the barrier for electrons subtracts, is unchecked, as are the density, the permittivity and the bonds.", "properties": {}}, "caveats": ["By our own rule, a cell is partly crystallised if its cations' strongest Bragg peak is over half a perfect crystal's. Glassy ones have 0.15 to 0.4 of it, and some lie between.", "The hybrid's gaps of these glasses can miss those of real films by about 2 eV either way. Silica's is 9.9 eV against a measured 8.9 (Afanas'ev and Stesmans, 2000)."], "quench_ps": 14.4, "partly_crystallised": false, "density_g_cm3": 4.502, "optical_permittivity_zz": 3.637, "gap_ev": {"r2scan": 4.161, "hse06": 5.286, "dielectric_dependent_pbe0": 6.298, "dielectric_dependent_pbe0_with_vibrations": 5.726}, "cations": {"Ge": {"anions_around": 4.214, "median_bond_angstrom": 1.764}, "Zr": {"anions_around": 6.19, "median_bond_angstrom": 2.128}}, "largest_force_left_ev_angstrom": 0.045, "structure_from_learned_potential": {"lattice_angstrom": [[11.443, 0.0, 0.0], [0.0, 11.443, 0.0], [0.0, 0.0, 11.443]], "sites_fractional": [["O", 0.4055, 0.4348, 0.031], ["O", 0.631, 0.5899, 0.7175], ["O", 0.0596, 0.227, 0.3016], ["O", 0.269, 0.6744, 0.9212], ["O", 0.9386, 0.8172, 0.2899], ["O", 0.131, 0.4956, 0.8148], ["Ge", 0.2693, 0.8186, 0.8756], ["Zr", 0.6112, 0.8081, 0.5269], ["Zr", 0.2981, 0.505, 0.8906], ["Ge", 0.5127, 0.0436, 0.3766], ["Ge", 0.9832, 0.552, 0.4262], ["Ge", 0.5641, 0.9079, 0.83], ["Zr", 0.734, 0.5471, 0.8537], ["O", 0.4045, 0.5305, 0.7649], ["O", 0.6169, 0.6142, 0.9887], ["O", 0.8465, 0.1914, 0.3679], ["Zr", 0.8856, 0.0912, 0.0488], ["O", 0.0393, 0.0515, 0.6498], ["O", 0.8435, 0.6707, 0.8727], ["Zr", 0.2066, 0.0136, 0.1148], ["O", 0.524, 0.2543, 0.6412], ["O", 0.6699, 0.3655, 0.9497], ["Zr", 0.5227, 0.325, 0.4773], ["Ge", 0.8026, 0.3574, 0.0376], ["O", 0.5604, 0.8756, 0.001], ["O", 0.4449, 0.2491, 0.8653], ["O", 0.412, 0.8508, 0.8184], ["O", 0.0483, 0.2857, 0.7733], ["O", 0.9429, 0.4405, 0.3198], ["O", 0.7659, 0.7911, 0.5945], ["Zr", 0.1822, 0.8038, 0.3822], ["Zr", 0.7736, 0.3394, 0.3099], ["O", 0.8987, 0.2455, 0.9385], ["Zr", 0.0389, 0.3854, 0.9203], ["O", 0.364, 0.0715, 0.0276], ["O", 0.4763, 0.7321, 0.1599], ["O", 0.4583, 0.7251, 0.6047], ["O", 0.5197, 0.0021, 0.2309], ["Ge", 0.4738, 0.6666, 0.2966], ["O", 0.985, 0.8284, 0.7488], ["O", 0.1967, 0.4082, 0.2968], ["O", 0.8998, 0.0038, 0.4598], ["O", 0.7089, 0.8657, 0.8356], ["Zr", 0.9235, 0.1593, 0.7633], ["O", 0.2226, 0.5213, 0.5648], ["O", 0.2, 0.9058, 0.9747], ["O", 0.5837, 0.6948, 0.3931], ["Ge", 0.3962, 0.2161, 0.7208], ["O", 0.4837, 0.9277, 0.4687], ["O", 0.8864, 0.8937, 0.0493], ["Ge", 0.4933, 0.5835, 0.6535], ["O", 0.8662, 0.6408, 0.4373], ["O", 0.3521, 0.0769, 0.6789], ["Zr", 0.144, 0.3883, 0.6478], ["O", 0.7241, 0.4405, 0.158], ["O", 0.5105, 0.2419, 0.1074], ["O", 0.0442, 0.3946, 0.0983], ["O", 0.7502, 0.1682, 0.7478], ["O", 0.5978, 0.333, 0.3099], ["O", 0.8003, 0.0128, 0.215], ["Ge", 0.777, 0.0458, 0.3713], ["O", 0.0518, 0.8315, 0.5216], ["O", 0.2637, 0.1887, 0.1833], ["O", 0.7218, 0.8947, 0.3947], ["O", 0.6952, 0.1199, 0.0075], ["O", 0.7204, 0.7606, 0.1639], ["Zr", 0.0126, 0.1487, 0.4657], ["Zr", 0.288, 0.5146, 0.4109], ["Zr", 0.379, 0.9106, 0.6331], ["Zr", 0.8696, 0.8408, 0.8746], ["O", 0.9147, 0.0274, 0.8787], ["O", 0.2076, 0.8962, 0.2402], ["Ge", 0.0786, 0.9022, 0.6593], ["Zr", 0.6338, 0.2063, 0.8603], ["O", 0.8366, 0.255, 0.1502], ["Ge", 0.8345, 0.8581, 0.19], ["O", 0.5393, 0.0533, 0.8692], ["Ge", 0.0602, 0.3652, 0.2415], ["O", 0.8102, 0.4243, 0.7365], ["O", 0.0519, 0.0829, 0.0905], ["O", 0.3302, 0.6864, 0.356], ["Ge", 0.8432, 0.3831, 0.5967], ["O", 0.4576, 0.515, 0.2664], ["O", 0.9098, 0.2428, 0.5925], ["Zr", 0.5465, 0.4149, 0.1437], ["O", 0.289, 0.3211, 0.7077], ["O", 0.1632, 0.0736, 0.4165], ["O", 0.877, 0.4697, 0.9643], ["O", 0.9768, 0.4663, 0.5583], ["O", 0.2689, 0.8718, 0.5047], ["O", 0.215, 0.3418, 0.9537], ["Zr", 0.5362, 0.0516, 0.0673], ["O", 0.1387, 0.278, 0.5115], ["O", 0.1141, 0.6194, 0.3835], ["O", 0.7354, 0.3852, 0.4872], ["Zr", 0.2468, 0.2175, 0.3634], ["Zr", 0.8773, 0.8152, 0.467], ["Ge", 0.6002, 0.7411, 0.0701], ["O", 0.6442, 0.1151, 0.4155], ["O", 0.216, 0.8606, 0.7277], ["O", 0.4836, 0.4941, 0.5284], ["O", 0.4196, 0.1587, 0.4069], ["O", 0.5584, 0.918, 0.673], ["O", 0.3565, 0.3508, 0.432], ["Zr", 0.3449, 0.2558, 0.032]]}, "structure_after_r2scan": {"lattice_angstrom": [[11.574, 0.121, 0.048], [0.121, 11.399, -0.119], [0.048, -0.119, 11.333]], "sites_fractional": [["O", 0.4046, 0.4335, 0.0295], ["O", 0.6317, 0.5926, 0.7143], ["O", 0.0578, 0.2257, 0.3024], ["O", 0.2705, 0.6714, 0.9162], ["O", 0.936, 0.8161, 0.289], ["O", 0.1309, 0.4967, 0.8174], ["Ge", 0.271, 0.8154, 0.8721], ["Zr", 0.6152, 0.8064, 0.5269], ["Zr", 0.3013, 0.4989, 0.8854], ["Ge", 0.5149, 0.0404, 0.3773], ["Ge", 0.9862, 0.5537, 0.4287], ["Ge", 0.5629, 0.9043, 0.8312], ["Zr", 0.7344, 0.5513, 0.8522], ["O", 0.4107, 0.5288, 0.7626], ["O", 0.6187, 0.6133, 0.9896], ["O", 0.8435, 0.193, 0.3688], ["Zr", 0.8841, 0.0913, 0.0501], ["O", 0.0407, 0.0527, 0.6515], ["O", 0.8447, 0.6712, 0.8644], ["Zr", 0.2049, 0.0141, 0.1138], ["O", 0.5194, 0.255, 0.636], ["O", 0.6678, 0.3624, 0.9569], ["Zr", 0.5162, 0.3207, 0.471], ["Ge", 0.804, 0.3596, 0.0382], ["O", 0.5559, 0.8722, 0.0009], ["O", 0.4454, 0.2511, 0.8647], ["O", 0.4115, 0.8501, 0.8172], ["O", 0.046, 0.2883, 0.7733], ["O", 0.9442, 0.4416, 0.3227], ["O", 0.7678, 0.7941, 0.597], ["Zr", 0.1853, 0.8062, 0.3799], ["Zr", 0.7736, 0.3446, 0.3111], ["O", 0.8981, 0.2474, 0.9393], ["Zr", 0.0383, 0.3902, 0.9215], ["O", 0.3643, 0.0708, 0.0287], ["O", 0.4785, 0.7323, 0.1656], ["O", 0.4591, 0.725, 0.6019], ["O", 0.5271, 0.9972, 0.2307], ["Ge", 0.4743, 0.6618, 0.2999], ["O", 0.9885, 0.8273, 0.7451], ["O", 0.1938, 0.4055, 0.2984], ["O", 0.8968, 0.0077, 0.465], ["O", 0.7086, 0.8682, 0.8384], ["Zr", 0.9217, 0.1622, 0.7636], ["O", 0.2205, 0.5203, 0.5675], ["O", 0.2004, 0.9063, 0.9712], ["O", 0.5862, 0.6899, 0.3928], ["Ge", 0.3956, 0.2195, 0.7196], ["O", 0.4861, 0.9259, 0.469], ["O", 0.8862, 0.892, 0.0473], ["Ge", 0.4957, 0.5838, 0.6502], ["O", 0.8697, 0.644, 0.4416], ["O", 0.3525, 0.08, 0.6774], ["Zr", 0.1417, 0.3897, 0.6495], ["O", 0.7243, 0.4441, 0.1611], ["O", 0.508, 0.2395, 0.106], ["O", 0.0388, 0.3938, 0.1], ["O", 0.7495, 0.1698, 0.7487], ["O", 0.6008, 0.3298, 0.3073], ["O", 0.8001, 0.0132, 0.2172], ["Ge", 0.7755, 0.0492, 0.3751], ["O", 0.0545, 0.835, 0.5182], ["O", 0.2589, 0.1892, 0.1829], ["O", 0.7237, 0.8961, 0.398], ["O", 0.6947, 0.1167, 0.0091], ["O", 0.7209, 0.7626, 0.1625], ["Zr", 0.0112, 0.1475, 0.4635], ["Zr", 0.2846, 0.5142, 0.4117], ["Zr", 0.3802, 0.9103, 0.6321], ["Zr", 0.8692, 0.842, 0.8698], ["O", 0.9116, 0.028, 0.8762], ["O", 0.2105, 0.8943, 0.2357], ["Ge", 0.0816, 0.9031, 0.659], ["Zr", 0.6319, 0.2033, 0.8632], ["O", 0.8372, 0.2563, 0.1504], ["Ge", 0.8338, 0.8577, 0.1887], ["O", 0.5386, 0.0521, 0.8702], ["Ge", 0.0598, 0.3634, 0.2426], ["O", 0.8116, 0.4233, 0.7392], ["O", 0.0482, 0.0789, 0.0914], ["O", 0.3305, 0.6832, 0.3574], ["Ge", 0.8462, 0.3872, 0.5963], ["O", 0.4588, 0.5111, 0.2637], ["O", 0.9102, 0.2448, 0.5927], ["Zr", 0.5494, 0.4114, 0.138], ["O", 0.2875, 0.3268, 0.7153], ["O", 0.1617, 0.0699, 0.4128], ["O", 0.8734, 0.4731, 0.9656], ["O", 0.9789, 0.4684, 0.5615], ["O", 0.2721, 0.8749, 0.5014], ["O", 0.2135, 0.3416, 0.9558], ["Zr", 0.5358, 0.0514, 0.0679], ["O", 0.1376, 0.2745, 0.5138], ["O", 0.1153, 0.6196, 0.3856], ["O", 0.7421, 0.3956, 0.4865], ["Zr", 0.244, 0.2144, 0.3653], ["Zr", 0.8794, 0.8188, 0.4695], ["Ge", 0.5997, 0.7417, 0.0734], ["O", 0.6406, 0.1156, 0.4211], ["O", 0.2183, 0.8608, 0.725], ["O", 0.4836, 0.4929, 0.5232], ["O", 0.4182, 0.1562, 0.4015], ["O", 0.5584, 0.9149, 0.6736], ["O", 0.3514, 0.3492, 0.4336], ["Zr", 0.3424, 0.2555, 0.0333]]}, "run_times": ["r²SCAN and HSE06 on the channel's crystal in our DFT code (8 atoms): 26 s on 16 vCPUs (Intel Xeon).", "melt, quench and vibrations of the glass with PET-MAD, 6 runs (105 atoms): 1,960 to 2,184 s each on 4 vCPUs (AMD EPYC).", "r²SCAN relaxation of the glass in our DFT code, 6 runs (105 atoms): 187 to 581 s each on 16 vCPUs (AMD EPYC, Intel Xeon).", "levels of the glass in our DFT code, once with HSE06 and twice with dielectric-dependent PBE0, 6 runs (105 atoms): 316 to 490 s each on 16 vCPUs (AMD EPYC).", "melt and quench of the insulator on the channel with PET-MAD, 10 runs (224 atoms): 482 to 1,218 s each on 16 vCPUs (AMD EPYC, Intel Xeon).", "r²SCAN relaxation of the stack in our DFT code, 10 runs (224 atoms): 126 to 474 s each on 16 vCPUs (AMD EPYC, Intel Xeon)."]}